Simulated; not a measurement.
{"formula": "ZrO2", "space_group": "P2_1/c", "property": "point defect", "of": {"defect": "Nb on Zr's site"}, "method": {"name": "HSE06 supercell at one k-point, with the atoms relaxed from where r²SCAN left them after a search in PBEsol, and corrected for its size, with r²SCAN's changes of energy in a larger supercell of 144 atoms", "program": "VASP 6.6.1, with our DFT code for the band gap and the permittivities, and pydefect 0.10.1 for the correction", "known_error": "Twenty donors' levels were 0.13 eV from measured ones on average, but the eight deeper than 0.1 eV were 0.3 off and the worst 1.2; those tests had no larger supercell and no relaxation in the hybrid."}, "notes": ["Charges from +1 to −1 were calculated, in a supercell of 72 atoms whose images lie 9.6 Å apart. There, at one mean-value k-point, away from Γ, VASP relaxed 20 defect structures with PBEsol, and then, with r²SCAN, the best at each charge that the defect held. A relaxation stops, often at its first step in the second functional, once it is predicted to gain under 4 meV more in the first or 8 meV in the second, and that gain is counted. One that runs out of steps may have up to 50 meV left. The size correction (after Kumagai and Oba) uses a static permittivity of 17 to 23 by axis.", "Where Nb has a partly filled d or f shell, its levels are less sure, since its starting structures and spins are r²SCAN's, and a hybrid too can misplace such a shell.", "Each charge's spin was chosen in PBEsol, at a k-point that splits degenerate levels, so a higher one may be the true one. Only the nearest neighbours are listed, so longer bonds may be left out.", "The remaining notes are on the crystal's structure and ground state.", "The gap in r²SCAN is typically 20 to 30% too narrow, by our tests."], "caution": "Some of these results are doubtful; see the notes after them.", "values": {"host_band_gap_eV": 5.26, "stable_charges": [1, 0, -1], "transition_levels": [{"charges": "+1/0", "above_valence_band_eV": 3.66, "below_conduction_band_eV": 1.6}, {"charges": "0/-1", "above_valence_band_eV": 4.32, "below_conduction_band_eV": 0.93}], "capture_of_a_carrier": {"charge_before": 0, "captures": "hole", "zero_phonon_line_eV": 3.66, "relaxation_energy_eV": 0.91, "mean_phonon_energy_meV": 80, "huang_rhys_factor": 11.4, "classical_barrier_to_nonradiative_capture_eV": 2.08, "emission_peak_if_radiative_eV": 2.75, "emission_width_at_300_K_eV": 0.67}}, "structure": {"cell": {"a": 5.154, "b": 5.225, "c": 5.332, "beta": 99.41}, "sites": [["Zr", "4e", 0.2239, 0.0422, 0.2903], ["O", "4e", 0.0503, 0.7427, 0.5222], ["O", "4e", 0.4313, 0.1674, 0.6551]], "relaxed_in": "r²SCAN", "starting_structure": "a measured one from the Crystallography Open Database"}, "ground_state": {"method": "r²SCAN", "program": "our DFT code", "energy_above_hull_meV_per_atom": 0, "magnetic_order": "none"}, "notes_on_the_results": {"notes": ["VASP then relaxed the perfect cell and three of the defect's structures in HSE06, on the same lattice. The perfect cell's atoms moved by up to 0.01 Å, which gained 0.03 eV, and the defect's structures were given the same moves beforehand. The valence-band top is the perfect cell's highest level, moved by r²SCAN's step from its k-point to the true top. The gap of 5.26 eV is HSE06's by our DFT code on r²SCAN's structure, plus the 0.05 eV by which relaxing widened it at the cell's k-point.", "With r²SCAN, VASP also relaxed the states that are stable or nearly so in a larger supercell, of 144 atoms whose images lie 12.5 Å apart, and corrected them likewise. That changed their energies by 0.00 eV at +1, 0.00 eV at 0 and +0.01 eV at −1. HSE06 wasn't run in that cell, and its energies at those charges are given the same changes.", "As the Fermi level rises through the gap, the defect's charge goes from +1 to 0, then −1. (+1/0) lies 3.66 eV above the valence-band top and 1.60 eV below the conduction-band bottom. (0/−1) lies 4.32 eV above the valence-band top and 0.93 eV below the conduction-band bottom.", "Counting from the valence-band top, the study from r²SCAN's energies, in HSE06's gap of 5.21 eV on r²SCAN's structure, has (+1/0) at 3.78 eV; (0/−1) at 4.29 eV.", "At a charge of +1, it has 7 O at 1.94 to 2.27 Å, where Zr had 7 O at 2.05 to 2.27 Å. At a charge of 0, with one unpaired electron and 92% of the atoms' spin on one Nb, it has 7 O at 2.03 to 2.27 Å, where Zr had 7 O at 2.05 to 2.27 Å. At a charge of −1, with two unpaired electrons and 90% of the atoms' spin on one Nb, it has 7 O at 2.12 to 2.29 Å, where Zr had 7 O at 2.05 to 2.27 Å.", "The defect's own relaxation in HSE06 gained 0.01 eV at +1, 0.00 eV at 0 and 0.01 eV at −1.", "At a charge of 0 the defect can capture a hole from the valence-band top, which frees 3.66 eV. The atoms then move, by 1.2 amu^½ Å in mass-weighted distance, and give 0.91 eV to phonons, so the emission peaks at 2.75 eV. Of that relaxation, 0.34 eV is the correction for the cell's size, mostly for the ions' polarisation beyond it. The motion and its forces are only those within the cell. By the forces that set off that motion, the phonons' mean energy is 80 meV, and so the Huang–Rhys factor is 11. That makes the band 0.64 eV wide at half its height in the cold, and 0.67 eV at 300 K. The two states' parabolas cross 2.1 eV up, which is the classical barrier to capture without light. Any error in HSE06's gap passes into these energies. Stiff modes rule the phonons' mean energy, so the Huang–Rhys factor is a lower bound. In our one test, HSE06 put the emission of C in GaN 0.6 eV too low.", "HSE06 often makes so wide a gap too narrow, by a few tenths of an eV or, in the widest, by over 2 eV, so levels may lie further from one edge or both than is given, and one just inside the true gap may be missed."]}, "run_times": {"this_property": ["Our DFT code, r²SCAN single point (12 atoms, 72 k-points): 8 s on 4 vCPUs (AMD EPYC).", "Our DFT code, HSE06 single point with band energies (12 atoms, 40 k-points, bands at 5 k-points): 29 s on 16 vCPUs (AMD EPYC).", "Our DFT code, r²SCAN single point with band energies (12 atoms, 126 k-points, bands at 4 k-points): 7 s on 4 vCPUs (AMD EPYC).", "Our DFT code, r²SCAN DFPT Γ-point phonons, permittivity and Born charges with their ground state (12 atoms, 72 k-points, further k-points of its own for the field's response): 28 s on 16 vCPUs (Intel Xeon).", "pydefect, finite-size charge corrections, 26 runs: 2 to 3 s each on 4 vCPUs, summing to 57 s.", "Its runs, timed or not, include those on the perfect crystal, and the semilocal search for the defect's structures."]}}